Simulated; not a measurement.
{"formula": "BaCu2GeSe4", "space_group": "P3_121", "property": "Bader charges", "method": {"name": "r²SCAN+rVV10, with Bader's analysis of the density", "program": "our DFT code", "known_error": "In our tests on over 100 crystals, our DFT code's and VASP's mean charges of an element differed by 0.01 e in the median, and by about 0.3 e at most, in perchlorates, where our DFT code's match a calculation with all the electrons."}, "notes": ["A Bader charge is not an oxidation state: in a salt it's usually smaller, and in an alloy it also counts how the atoms share the space.", "Our own script averages the atoms' charges, and gives any maximum of the density on a bond between two like atoms of a non-metal or metalloid to those atoms.", "The remaining notes are on the crystal's structure and ground state.", "r²SCAN+rVV10 puts Cu's and Ag's filled d levels too high, so such a compound's gap is typically 0.6 to 1.1 eV too narrow, and can close."], "structure": {"cell": {"a": 6.493, "c": 16.159}, "sites": [["Ba", "3a", 0.4508, 0, "1/3"], ["Cu", "6c", 0.0752, 0.4289, 0.4217], ["Ge", "3b", 0.2866, 0, "5/6"], ["Se", "6c", 0.0372, 0.5317, 0.0517], ["Se", "6c", 0.1054, 0.7706, 0.4965]], "relaxed_in": "r²SCAN+rVV10", "starting_structure": "a calculated one from the Materials Project"}, "values": {"mean_charges_e": {"Ba": 1.46, "Cu": 0.4, "Ge": 0.99, "Se": -0.81}, "mean_basin_volumes_Å3": {"Ba": 26.6, "Cu": 16.0, "Ge": 16.1, "Se": 30.3}}, "ground_state": {"method": "r²SCAN+rVV10", "program": "our DFT code", "energy_above_hull_meV_per_atom": 10, "magnetic_order": "none"}, "run_times": {"this_property": ["Our DFT code, r²SCAN+rVV10 single point with Bader charges (24 atoms, 72 k-points): 37 s on 16 vCPUs (AMD EPYC)."]}}